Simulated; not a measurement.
{"formula": "Ba2LaBiO6", "space_group": "Fm-3m", "property": "orbital make-up of the electronic states", "method": {"name": "r²SCAN, with Löwdin's projections of the states", "program": "our DFT code", "known_error": "In our tests on 61 crystals, our DFT code and VASP agreed within 0.05 eV on a centre and 1 point on a share nine times in ten, but another choice of orbitals often changes a share by 10 to 60% of itself, and typically moves a centre by 0.1 eV, or by 0.3 for an early metal's d and 0.7 for a metal's p."}, "notes": ["Our DFT code projects the states on free atoms' orbitals, made orthogonal by Löwdin's method, and our own script averages over energy, so counts and shares are approximate.", "A shell's centre is the mean energy of the middle 80% of its filled states, over all its element's atoms, and its marks are the means around their 10% and 90% points. Its count includes its share of the bonds, so a formally empty shell has one too.", "What a shell has below the lowest energy that is counted, as in the 2s bands of N, O and F, is left out, so its count can be short.", "Energies are from the valence-band top, and states are counted down to −12 eV, or −17 for Ba 5p and Bi 6s. A shell may have gaps between its marks, so its centre is a mean and needn't be a level. Weight in a distant band can pull a mark far out, and the centre too.", "The shares of the highest filled and the lowest empty state are means over any states that are degenerate with them. Those within 0.3 eV can differ, since a flatter band nearby can outweigh that state.", "The rest of the states lies in shells that aren't named, such as most elements' outer s, or in no orbital, as between the atoms. Most metals' empty p shells aren't projected on, so their neighbours' counts and shares take in part of that weight.", "The empty d shell of Ba is projected on for the shares, and not for the counts.", "The d shells of Ba and La are wide enough to take in part of the neighbours' states, so their weight in the filled states can be too high.", "The f shell of La is empty in the free atom, so its count is mixed in from other states, and its weight in the filled states depends much on the projection.", "These states are calculated without spin–orbit coupling, which would split Ba 5p and Bi 6p.", "The remaining notes are on the crystal's structure and ground state.", "The gap in r²SCAN is typically 20 to 30% too narrow, by our tests."], "structure": {"cell": {"a": 8.843}, "sites": [["Ba", "8c", 0.25, 0.25, 0.25], ["La", "4a", 0, 0, 0], ["Bi", "4b", 0.5, 0.5, 0.5], ["O", "24e", 0.2635, 0, 0]], "relaxed_in": "r²SCAN", "starting_structure": "a calculated one from the Open Quantum Materials Database"}, "values": {"filled_shells": {"Ba 5p": {"electrons_per_atom": 5.9, "centre_eV": -11.29, "lower_mark_eV": -11.4, "upper_mark_eV": -11.2}, "La 5d": {"electrons_per_atom": 1.4, "centre_eV": -2.11, "lower_mark_eV": -5.9, "upper_mark_eV": -1.0}, "La 4f": {"electrons_per_atom": 0.3, "centre_eV": -1.11, "lower_mark_eV": -3.1, "upper_mark_eV": -0.3}, "Bi 6s": {"electrons_per_atom": 1.0, "centre_eV": -7.77, "lower_mark_eV": -10.3, "upper_mark_eV": -7.5}, "Bi 6p": {"electrons_per_atom": 1.1, "centre_eV": -3.32, "lower_mark_eV": -3.8, "upper_mark_eV": -2.5}, "O 2p": {"electrons_per_atom": 5.0, "centre_eV": -1.34, "lower_mark_eV": -3.3, "upper_mark_eV": -0.3}}, "shares_within_0.3_eV_of_the_valence_band_top_percent": {"O 2p": 93, "Ba 5d": 1, "La 4f": 1, "the rest": 5}, "shares_within_0.3_eV_of_the_conduction_band_bottom_percent": {"O 2p": 44, "Bi 6s": 32, "La 5d": 13, "La 4f": 1, "the rest": 10}, "shares_of_the_highest_filled_state_percent": {"O 2p": 88, "La 4f": 2, "the rest": 9}, "shares_of_the_lowest_empty_state_percent": {"O 2p": 41, "Bi 6s": 33, "La 5d": 15, "the rest": 10}}, "ground_state": {"method": "r²SCAN", "program": "our DFT code", "energy_above_hull_meV_per_atom": 29, "magnetic_order": "none"}, "notes_on_the_results": {"notes": ["The highest energy at which Ba 5p holds most of the states is −11.19 eV, and the next band begins 2.90 eV above that.", "The remaining notes are on the crystal's structure and ground state.", "The crystal lies 29 meV per atom above another structure of this formula, one from the Materials Project in space group C2/m."]}, "run_times": {"this_property": ["Our DFT code, r²SCAN single point with density of states, 2 runs (10 atoms, 5×5×5 k-mesh, 11×11×11 k-mesh for the density of states): 7 to 8 s each on 16 vCPUs (AMD EPYC).", "Of these, the runs added for the analysis of the shells (methods run: r²SCAN) used 1.9 vCPU-minutes.", "Of these, the runs added for the analysis of the band edges (methods run: r²SCAN) used 2.1 vCPU-minutes.", "A calculation may also rest on runs that weren't added for it."]}}